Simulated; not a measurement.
{"formula": "LaYIn", "space_group": "P6_3/mmc", "property": "Bader charges", "method": {"name": "r²SCAN, with Bader's analysis of the density", "program": "our DFT code", "known_error": "In our tests on over 100 crystals, our DFT code's and VASP's mean charges of an element differed by 0.01 e in the median, and by about 0.3 e at most, in perchlorates, where our DFT code's match a calculation with all the electrons."}, "notes": ["A Bader charge is not an oxidation state: in a salt it's usually smaller, and in an alloy it also counts how the atoms share the space.", "Our own script averages the atoms' charges, and gives any maximum of the density on a bond between two like atoms of a non-metal or metalloid to those atoms.", "Electrons between the atoms, as in an electride, count as an atom's unless the density has a maximum there."], "caution": "The crystal's structure or ground state is in some doubt; see the notes after the results.", "structure": {"cell": {"a": 5.533, "c": 6.944}, "sites": [["La", "2a", 0, 0, 0], ["Y", "2c", "1/3", "2/3", 0.25], ["In", "2d", "1/3", "2/3", 0.75]], "relaxed_in": "r²SCAN", "starting_structure": "a calculated one from the Alexandria database"}, "values": {"mean_charges_e": {"La": 0.8, "Y": 1.29, "In": -2.09}, "mean_basin_volumes_Å3": {"La": 28.7, "Y": 20.7, "In": 42.7}}, "ground_state": {"method": "r²SCAN", "program": "our DFT code", "energy_above_hull_meV_per_atom": 26, "magnetic_order": "ferromagnetic"}, "notes_on_the_results": {"notes": ["The remaining notes are on the crystal's structure and ground state.", "DFT often gives a metal weak moments that the real one lacks, so this one's may not be real."]}, "run_times": {"this_property": ["Our DFT code, r²SCAN single point with Bader charges (6 atoms, 700 k-points, spin-polarised): 43 s on 4 vCPUs (AMD EPYC)."]}}